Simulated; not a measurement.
{"formula": "C15H17NO2S", "space_group": "P-1", "property": "spin–orbit splittings at the band edges", "method": {"name": "r²SCAN with spin–orbit coupling", "program": "dft", "known_error": "In our tests on 11 semiconductors with no atom heavier than tellurium, r²SCAN's split-off energies were typically 5% under the measured ones (in Carrier and Wei, arXiv:cond-mat/0403409), while its gaps are usually too narrow, and its spin splittings have had only one test against measurement (Sakano et al., arXiv:1205.3005)."}, "notes": ["The bands, and so the gap, were made self-consistent with spin–orbit coupling, with no atom moved.", "The crystal has an inversion, which with time reversal keeps every level twofold, so no band's spins are split.", "Coordinates of k are in the reciprocal axes of the conventional cell.", "The remaining notes are on the crystal's structure and ground state.", "In a crystal of molecules, the gap in r²SCAN+rVV10 was typically 35 to 45% narrower than by G₀W₀ in our tests."], "structure": {"cell": {"a": 8.505, "b": 9.031, "c": 10.134, "alpha": 70.32, "beta": 82.82, "gamma": 66.86}, "sites": [["C", "2i", 0.0387, 0.3505, 0.2918], ["C", "2i", 0.0871, 0.0065, 0.6827], ["C", "2i", 0.0839, 0.8427, 0.9381], ["C", "2i", 0.1125, 0.4929, 0.7065], ["C", "2i", 0.1638, 0.7403, 0.0662], ["C", "2i", 0.1768, 0.8913, 0.8193], ["C", "2i", 0.1784, 0.3642, 0.8321], ["C", "2i", 0.1901, 0.4703, 0.5809], ["C", "2i", 0.3149, 0.2154, 0.8336], ["C", "2i", 0.3274, 0.3224, 0.58], ["C", "2i", 0.341, 0.6781, 0.0804], ["C", "2i", 0.3551, 0.8292, 0.8341], ["C", "2i", 0.3885, 0.1959, 0.7067], ["C", "2i", 0.4237, 0.5635, 0.2196], ["C", "2i", 0.4357, 0.7224, 0.9621], ["H", "2i", -0.0156, 0.7104, 0.7764], ["H", "2i", 0.0544, 0.1096, 0.0704], ["H", "2i", 0.0511, 0.9556, 0.3043], ["H", "2i", 0.0721, 0.2581, 0.3959], ["H", "2i", 0.1509, 0.3816, 0.2496], ["H", "2i", 0.087, 0.7086, 0.1572], ["H", "2i", 0.1171, 0.121, 0.6438], ["H", "2i", 0.124, 0.946, 0.6005], ["H", "2i", 0.1214, 0.3806, 0.9308], ["H", "2i", 0.1417, 0.5697, 0.4826], ["H", "2i", 0.3648, 0.1175, 0.9318], ["H", "2i", 0.3867, 0.3049, 0.4826], ["H", "2i", 0.385, 0.4545, 0.2576], ["H", "2i", 0.3851, 0.6299, 0.2979], ["H", "2i", 0.426, 0.327, 0.0321], ["H", "2i", 0.4373, 0.4846, 0.7863], ["H", "2i", 0.4043, 0.906, 0.6201], ["O", "2i", 0.3474, 0.0631, 0.1655], ["O", "2i", 0.3615, 0.9756, 0.4251], ["N", "2i", 0.4586, 0.8712, 0.7159], ["S", "2i", 0.4467, -0.0024, 0.2915]], "relaxed_in": "r²SCAN+rVV10", "starting_structure": "a measured one from the Crystallography Open Database"}, "values": {"r²SCAN_gap_without_the_coupling_eV": 3.72, "r²SCAN_gap_with_the_coupling_eV": 3.72, "valence_top_at": "near k = (0.08, −0.08, 0.33)", "conduction_bottom_at": "near k = (−0.25, 0.33, 0.42)", "valence_spin_splitting_meV": 0, "valence_spin_splitting_coefficient_α_eV_Å": 0, "conduction_spin_splitting_meV": 0, "conduction_spin_splitting_coefficient_α_eV_Å": 0}, "ground_state": {"method": "r²SCAN+rVV10", "program": "dft", "energy_above_hull_meV_per_atom": 164, "magnetic_order": "none"}, "notes_on_the_results": {"notes": ["Without the coupling, the valence edge at the zone-boundary point k = (0, 0, 0.5) has three levels within 197 meV. With it, the second pair of levels there lies 153 meV lower than the first, and the third 197 meV lower. The closest fit to one threefold level has a split-off energy of under 1 meV. That doesn't count as a value, since unrelated levels can fit so small an energy by chance.", "Without the coupling, the conduction edge isn't a threefold level that lies clear of the other bands, so it gets no split-off energy.", "The remaining notes are on the crystal's structure and ground state.", "Its volume ends 8% smaller and its cell's b ends 7% shorter than in the measured structure from which it began. The calculation leaves out thermal and zero-point expansion."]}, "run_times": {"this_property": ["r²SCAN single point, 2 runs (72 atoms): 6 s (18 k-points) and 15 s (60 k-points) on 16 vCPUs (AMD EPYC).", "r²SCAN single point with band energies, 3 runs (72 atoms, 18 k-points): from 18 s (bands at 30 k-points) to 26 s (bands at 96 k-points) on 16 vCPUs (AMD EPYC), summing to 63 s.", "r²SCAN+SOC single point with band energies (72 atoms, 18 k-points, with a search for the band edges over many further k-points): 29 s on 16 vCPUs (AMD EPYC).", "Together these used 30 vCPU-minutes."]}}